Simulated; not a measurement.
{"formula": "Zr3TiN4", "space_group": "Pm-3m", "property": "plasma frequency and Fermi velocity", "method": {"name": "r²SCAN", "program": "The DFT code and BoltzTraP2 26.3.1", "known_error": "In our tests on 28 metals, its plasma frequencies missed the measured ones by 13% in the median and were mostly too high, most of all in the magnets Fe and FeSn, at 1.7 and 2.6 times the measured."}, "notes": ["BoltzTraP2 interpolated the bands from 4920 irreducible k-points. The sums over the Fermi surface are at 300 K, without spin–orbit coupling, averaged over magnetic domains. The plasma frequency is Drude's, unscreened. All electrons are taken to have one mean free path λ, which isn't calculated. Correlations that make electrons heavier are left out.", "These are the figures of the magnetic order that is given, and can change much with that order."], "caution": "The crystal's structure or ground state is in some doubt; see the notes after the results.", "values": {"plasma_frequency_eV": 6.95, "rms_fermi_velocity_1e5_m_per_s": 7.46, "resistivity_times_mean_free_path_1e-16_ohm_m2": 7.96}, "structure": {"cell": {"a": 4.517}, "sites": [["Zr", "3c", 0, 0.5, 0.5], ["Ti", "1a", 0, 0, 0], ["N", "1b", 0.5, 0.5, 0.5], ["N", "3d", 0.5, 0, 0]], "relaxed_in": "r²SCAN", "starting_structure": "an ordered model of a disordered alloy, made by putting other elements into a structure from the Materials Project or the Crystallography Open Database and relaxing it with the learned potential PET-OMat"}, "ground_state": {"method": "r²SCAN", "program": "dft", "energy_above_hull_meV_per_atom": 63, "magnetic_order": "antiferromagnetic", "kind_of_order_is_decided_in_this_method": false}, "notes_on_the_results": {"notes": ["The remaining notes are on the crystal's structure and ground state.", "The magnetic order is undecided, since the lowest states are too close to rank with confidence. Only some starts reach its moments, and DFT often gives such a metal moments that the real one lacks, so this one's may not be real."]}, "run_times": {"this_property": ["r²SCAN single point with band energies, 21 runs (16 atoms, 512 k-points, spin-polarised): from 17 s (bands at 54 k-points) to 51 s (bands at 615 k-points) on 16 vCPUs (AMD EPYC), summing to 12 min.", "BoltzTraP2, band interpolation and Boltzmann transport, 5 runs (16 atoms, 20 bands): from 19 s (54 irreducible k-points) to 45 s (1,815 irreducible k-points) on 4 vCPUs (AMD EPYC), summing to 2.3 min.", "BoltzTraP2, band interpolation and Boltzmann transport (16 atoms, 20 bands, 4,920 irreducible k-points): 2.3 min on 32 vCPUs (AMD EPYC).", "Together these used 4.6 vCPU-hours."]}}